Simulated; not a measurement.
{"material": "amorphous Al₅₁Mg₄₉ oxide", "nominal_atomic_percent": {"Al": 22.62, "Mg": 21.73, "O": 55.65}, "how_its_cells_were_made": "The learned potential PET-MAD-S 1.6 cooled 6 melts of about 97 atoms (starting temperature 2900 to 3900 K) at 65 to 86 K/ps, with its pressure corrected to DFT's, to 45% of their starting temperature, and then to 300 K in a few ps. VASP, in r²SCAN+rVV10 without spin, then relaxed each glass's atoms and volume at 0 K. Springs kept the hot anions from pairing. So fast a quench leaves more disorder than a real glass has, and the composition may really crystallise or unmix.", "cell": "Number 2 of 6. One cell's values scatter about the glass's.", "atoms_in_the_cell": {"Al": 22, "Mg": 21, "O": 54}, "structure": {"method": "A learned potential's quench, last relaxed in r²SCAN+rVV10 by our DFT code.", "cubic_cell_side_angstrom": 10.331, "positions_angstrom": {"Al": [[6.62, 4.54, 2.68], [2.47, 8.62, 8.14], [2.24, 5.84, 8.75], [7.5, 3.58, 0.35], [2.72, 9.22, 3.23], [7.03, 0.81, 9.81], [3.45, 4.8, 3.1], [8.9, 4.84, 5.19], [9.0, 7.07, 1.68], [1.2, 0.2, 6.63], [4.6, 1.91, 10.06], [4.89, 1.97, 2.87], [6.76, 8.05, 0.12], [6.06, 1.39, 5.72], [8.68, 10.28, 5.41], [9.97, 4.31, 2.51], [9.97, 1.8, 1.16], [7.99, 7.75, 4.65], [2.45, 4.82, 5.89], [7.7, 6.06, 8.89], [2.01, 3.95, 0.62], [4.82, 3.91, 7.68]], "Mg": [[4.7, 8.83, 5.58], [8.42, 9.78, 2.07], [9.68, 0.85, 9.01], [5.58, 7.45, 3.0], [4.26, 0.41, 7.72], [7.07, 9.18, 7.59], [0.83, 6.72, 3.89], [2.96, 1.77, 4.78], [0.16, 2.62, 5.91], [7.53, 3.47, 7.68], [5.03, 6.66, 7.8], [2.44, 1.0, 1.49], [8.16, 2.45, 3.58], [5.77, 5.46, 5.24], [1.15, 8.83, 0.37], [4.62, 5.79, 0.49], [10.07, 4.82, 8.25], [2.12, 1.72, 8.91], [0.3, 10.14, 3.59], [4.31, 9.48, 0.46], [9.99, 7.57, 6.8]], "O": [[9.37, 1.12, 2.63], [9.84, 3.71, 4.16], [7.74, 1.39, 5.2], [0.69, 0.75, 0.22], [2.87, 0.38, 6.26], [1.26, 4.57, 9.51], [8.45, 8.77, 6.29], [9.4, 6.55, 5.06], [8.37, 3.96, 1.93], [8.02, 6.82, 0.23], [4.53, 1.04, 1.41], [3.96, 5.37, 8.95], [1.99, 3.16, 5.79], [0.6, 1.52, 7.71], [2.99, 5.16, 1.43], [4.19, 4.95, 6.33], [3.87, 8.09, 7.25], [9.13, 6.48, 8.02], [6.41, 2.75, 2.74], [5.96, 2.81, 6.74], [6.29, 7.39, 5.21], [2.66, 9.27, 1.46], [0.93, 8.95, 7.32], [5.23, 7.69, 0.92], [6.36, 5.13, 7.84], [7.34, 4.64, 4.42], [1.99, 7.46, 9.39], [3.98, 2.44, 8.37], [2.81, 10.11, 9.05], [10.25, 5.99, 2.3], [8.6, 9.32, 3.93], [9.17, 3.91, 6.68], [5.11, 5.47, 3.29], [1.51, 5.71, 7.12], [10.32, 0.61, 5.39], [8.34, 4.35, 9.31], [7.96, 0.38, 8.38], [0.65, 3.24, 1.55], [4.9, 1.25, 4.45], [6.28, 2.51, 9.91], [6.54, 7.64, 8.73], [7.21, 9.69, 0.6], [4.25, 8.63, 3.73], [9.84, 8.59, 1.43], [2.9, 2.5, 0.25], [7.64, 7.22, 2.86], [2.32, 5.51, 4.25], [5.32, 0.28, 9.42], [8.57, 1.9, 0.11], [6.22, 4.78, 0.94], [5.76, 10.19, 6.55], [3.54, 3.07, 3.18], [2.12, 0.61, 3.37], [1.32, 8.51, 3.98]]}}, "density": {"method": "The volume that VASP's r²SCAN+rVV10 gave after the learned potential's quench.", "known_error": "It was 4% from the measured density (root mean square) in 45 oxide glasses and dense films.", "g_per_cm3": 2.96}, "thermal_conductivity": {"method": "Calculated by the harmonic theory of Allen and Feldman, in r²SCAN+rVV10 without spin, by our plane-wave PAW DFT code. That relaxed the cell's atoms again at its volume, to 0.003 eV/Å, and found its force constants by perturbation theory, at 500 eV and Γ. They were interpolated to 4×4×4 wavevectors, with the long-ranged forces of the Born charges. A mode's diffusivity sums its couplings to the others by the heat flux, and we gave that sum's delta function a Gaussian's standard deviation of 1.5 meV, which is four spacings of the lower half of the modes. The modes have Bose–Einstein statistics, and the structure is frozen at every temperature. Anharmonicity, the long free paths of sound waves, any electrons' heat and a film's interfaces are left out.", "known_error": "It usually reads low, and it failed its check on films. For about 55 bulk oxide glasses at room temperature, it gave a median 0.8 of the measured value, and 0.65 to 1.1 for eight in ten. About a quarter of those were measured as diffusivities, which we multiplied by our own heat capacities. For 19 oxide and nitride films the median was 0.8 too, but that range was 0.5 to 1.6, and it predicted the changes between one laboratory's films no better than assuming none. In–Zn and In–Ga–Zn oxides read 0.45 to 0.75, and no oxide of Hf or Zr could be checked. Other temperatures are nearly unchecked, and the cold values can be much lower still, as Si₃N₄'s was at 100 K.", "at_300_k_w_per_m_k": 1.45, "along_x_y_and_z_at_300_k_w_per_m_k": [1.51, 1.36, 1.47], "by_temperature_w_per_m_k": {"100 K": 0.592, "150 K": 0.922, "200 K": 1.16, "250 K": 1.33, "300 K": 1.45, "400 K": 1.6, "500 K": 1.68, "600 K": 1.73}}, "dielectric_response": {"method": "Perturbation theory in r²SCAN+rVV10 by our DFT code, on a shifted 2×2×2 mesh, with the ions' part from the harmonic modes at Γ. One soft mode can dominate that part in a cell.", "known_error": "These weren't themselves checked against measurements. In 356 oxide cells both constants were a median 2% above those of a method in VASP, whose static constant erred by about 25% against measured oxides. That one was 1.6 to 1.8 times too high for five of nine films with much La or Zr, and only 0.4 to 0.6 of the four highest measured constants, those of Nb₂O₅, SrTa₂O₆, LaLuO₃ and a bismuth borate.", "electronic_dielectric_constant": 2.78, "static_dielectric_constant": 9.64, "mean_born_charges_e": {"Al": 2.59, "Mg": 1.97, "O": -1.82}}, "run_times": ["r²SCAN+rVV10 relaxation, perturbation theory with a field and Allen–Feldman sums in our DFT code (97 atoms): 362 s on 16 vCPUs (AMD EPYC)."]}